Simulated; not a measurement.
{"formula": "LaAl4Am3O12", "space_group": "C2", "property": "magnetic ground state among collinear orders", "method": {"name": "r²SCAN", "program": "dft", "known_error": "On compounds of Ce, Yb and the actinides in our tests, it told rightly whether a magnet has a net moment or is an antiferromagnet in 29 of 41, and gave moments to 30 of 43 that have no magnetic order."}, "notes": ["The moments are spins alone, and a site's is that within a sphere whose radius is about 0.4 of its atom's shortest bond.", "A label such as Am1 counts that element's sites, in the structure's order.", "The values with spin–orbit coupling rest on a further run, with no atom moved and the spins started along c. All the others leave it out.", "Nearly all the compounds of Am from which the hull is built are copies of like elements' compounds, so a missing competing phase is likelier than usual.", "A partly filled 5f shell has several states in r²SCAN, and a calculation can end in one that is up to 0.1 eV per atom above the lowest, with another gap and another ranking of the magnetic orders. An order of the 5f electrons can distort a crystal far more here than it really does: in our tests it strained a cubic one by 3.5%. In our tests against measurement, r²SCAN bound trivalent americium too weakly, by about 0.8 eV for each Am atom, and tetravalent by 0.4. So it can make americium divalent where it really isn't.", "The moments on americium are the spins alone, without the orbital moment. In trivalent americium, the usual kind, the orbital moment cancels the spin, so americium may really have no moment.", "r²SCAN puts the filled 5f levels of americium too high and the empty ones too low, so the real gap may be much wider than r²SCAN's, as it was by 1.5 to 2 eV in our tests of three dioxides."], "caution": "Some of these results are doubtful; see the notes after them.", "structure": {"cell": {"a": 9.163, "b": 5.372, "c": 9.154, "beta": 108.86}, "sites": [["La", "2a", 0, 0, 0], ["Al", "4c", 0.1243, 0.9987, 0.3757], ["Al", "4c", 0.1259, 0.4991, 0.8744], ["Am", "2b", 0, 0.5013, 0.5], ["Am", "4c", 0.2498, 0.4947, 0.2518], ["O", "2a", 0, 0.5486, 0], ["O", "2b", 0, 0.0565, 0.5], ["O", "4c", 0.0146, 0.2536, 0.2395], ["O", "4c", 0.0173, 0.7497, 0.7337], ["O", "4c", 0.2331, 0.7459, 0.5143], ["O", "4c", 0.2382, 0.2538, 0.016], ["O", "4c", 0.2475, 0.9414, 0.2495]], "relaxed_in": "r²SCAN", "starting_structure": "a guess, made by putting other elements into another crystal's structure, with its cell estimated from like compounds, by learned potentials and a fit to DFT's volumes"}, "values": {"magnetic_order": "ferrimagnetic", "kind_of_order_is_decided_in_this_method": false, "net_moment_μB_per_formula_unit": 6.0, "magnetisation_T": 0.33, "site_moments_μB": {"Am1": -5.49, "Am2": 5.5}, "with_spin_orbit": {"sizes_of_spin_moments_μB": {"Am": 5.31}, "net_spin_moment_μB_per_formula_unit": 5.83}, "without_it_on_the_same_k_points": {"sizes_of_spin_moments_μB": {"Am": 5.5}, "net_spin_moment_μB_per_formula_unit": 6.0}, "list_of_orders": [{"order": "the ground state's order (spins opposed in all of the Am1–Am2 pairs at 3.71 Å, all at 3.75 Å, none of the Am2–Am2 pairs at 5.28 Å, none of the Am1–Am1 pairs at 5.31 Å, none of the Am2–Am2 pairs at 5.31 Å and none at 5.34 Å)", "energy_meV_per_magnetic_atom": -0.9}, {"order": "parallel spins", "energy_meV_per_magnetic_atom": 0}, {"order": "spins opposed in none of the Am1–Am2 pairs at 3.71 Å, none at 3.75 Å, none of the Am2–Am2 pairs at 5.28 Å, none of the Am1–Am1 pairs at 5.31 Å, none of the Am2–Am2 pairs at 5.31 Å and all at 5.34 Å", "energy_meV_per_magnetic_atom": 4.1}]}, "ground_state": {"method": "r²SCAN", "program": "dft", "energy_above_hull_meV_per_atom": 15}, "notes_on_the_results": {"notes": ["By their coarse meshes of k-points, the list's energies can be several meV off.", "The crystal's relaxation began in space group R32 with 20 atoms in the primitive cell, and didn't keep that symmetry.", "The magnetic order is undecided, since the lowest states are too close to rank with confidence. One of them has a net moment of 18.0 μB per formula unit, and the values are for another. Spins are opposed in all of the Am1–Am2 pairs at 3.71 Å and in all at 3.75 Å. The pairs that O bridges at over 140° are Am–O–Am at 5.28 to 5.37 Å (166 to 180°), all parallel.", "This is the lowest state found from 20 collinear starts. The list's distances and energies, per Am, are from rougher runs with fewer k-points, on one structure close to the final one. With the two compared states relaxed and with the full k-points, this state lies 0.9 meV per Am below parallel spins. The list leaves out further states, from +8.2 up.", "The starting structure's symmetry leaves electrons in a partly filled degenerate level, so strains that split it were tried too, and led to this state. Parallel spins weren't found with the same distortion, so the small difference between the two may hold more than a coupling of the spins.", "Spin–orbit coupling, which the search of orders leaves out, splits an f shell's levels by itself, so the real crystal may gain nothing by distorting."]}}